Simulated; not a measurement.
{"series": "Zr(CH3)2* → Zr(CH2)(CH3)* + H*, on the clean faces of conductors", "what_changes": "the face", "about": "These values are gathered from the members' own records, and the series may have further members that aren't given here. A pair of members is compared in the methods that have both. The methods disagree on it if two put it in opposite orders, each by more than any stated margin, and it's otherwise too close to tell if one is within that margin. Signs are counted likewise. A percentage is null where the mean size is within the margin. Agreement between methods doesn't show that they're right.", "quantities": [{"quantity": "the reaction's energy, in eV", "methods_and_checks": ["Plane-wave PAW DFT. rev-vdW-DF2 made the structures and vibrations, from starts that learned potentials proposed, and r²SCAN+rVV10, optB88-vdW and RPBE are single points on those structures. optB88-vdW is close kin to rev-vdW-DF2, so their agreement shows little, and RPBE has no dispersion, so it binds large fragments too weakly. A star marks what is adsorbed. Each fragment is alone in its cell on a clean face, where a film that grows is crowded and rough. Energies are electronic, with no zero-point energy unless they say so. Against 9 binding energies of H, O and small molecules on Ru, Rh and Ir, derived from measurements, the mean absolute error was 0.33 eV (29% of the mean size) in rev-vdW-DF2, 0.49 (43%) in r²SCAN+rVV10, 0.33 (29%) in optB88-vdW and 0.29 (25%) in RPBE. In rev-vdW-DF2, all of them were too strong. RPBE's error is mostly that of NH₃ and two alkanes, which it binds too weakly or not at all. In rev-vdW-DF2, 7 differences between them of over 0.2 eV (0.61 on average) were 25% off, and 100% had the right sign. So rev-vdW-DF2 missed our pass mark (0.2 eV and 25%, with differences under 50% off and 85% right in sign). Trends between faces are barely tested. No measured case had a halogen, a precursor or a large ligand, or was on Mo or a compound. In all 26 whole reactions that were checked against tabulated enthalpies (of metal halides, carbonyls and RuO₄), all four methods put the way from the gaseous precursor to the film too far uphill, by a mean 1.6 to 1.9 eV a molecule (47% to 57% of the mean size). Their spread doesn't show this error, and how it's shared among the steps is unknown."], "members": [{"member": "D0₂₃-ZrAl₃(110)", "rev-vdW-DF2": 0.09, "r²SCAN+rVV10": 0.13, "optB88-vdW": 0.1, "RPBE": 0.26}, {"member": "ZrSi₂(021)", "rev-vdW-DF2": -0.71, "r²SCAN+rVV10": -0.84, "optB88-vdW": -0.65, "RPBE": -0.58}], "agreement": {"margin": 0.05, "all methods but RPBE": {"on_each_member's_sign": {"agree": 2, "disagree": 0}, "on_each_pair's_order": {"agree": 1, "disagree": 0}}, "all methods": {"on_each_member's_sign": {"agree": 2, "disagree": 0}, "on_each_pair's_order": {"agree": 1, "disagree": 0}}, "r²SCAN+rVV10 against rev-vdW-DF2": {"on_each_member's_sign": {"agree": 2, "disagree": 0}, "on_each_pair's_order": {"agree": 1, "disagree": 0}, "mean_difference": -0.045, "mean_absolute_difference_as_percent_of_the_mean_size": 21.2, "mean_absolute_difference_in_changes_between_members_as_percent_of_their_mean_size": 21.2}, "optB88-vdW against rev-vdW-DF2": {"on_each_member's_sign": {"agree": 2, "disagree": 0}, "on_each_pair's_order": {"agree": 1, "disagree": 0}, "mean_difference": 0.035, "mean_absolute_difference_as_percent_of_the_mean_size": 8.7, "mean_absolute_difference_in_changes_between_members_as_percent_of_their_mean_size": 6.2}, "RPBE against rev-vdW-DF2": {"on_each_member's_sign": {"agree": 2, "disagree": 0}, "on_each_pair's_order": {"agree": 1, "disagree": 0}, "mean_difference": 0.15, "mean_absolute_difference_as_percent_of_the_mean_size": 37.5, "mean_absolute_difference_in_changes_between_members_as_percent_of_their_mean_size": 5.0}}}, {"quantity": "the barrier, as the rise from the reactants to the highest of them, the top and the products, in eV", "methods_and_checks": ["Plane-wave PAW DFT. rev-vdW-DF2 made the structures and vibrations, from starts that learned potentials proposed, and r²SCAN+rVV10, optB88-vdW and RPBE are single points on those structures. optB88-vdW is close kin to rev-vdW-DF2, so their agreement shows little, and RPBE has no dispersion, so it binds large fragments too weakly. A star marks what is adsorbed. Each fragment is alone in its cell on a clean face, where a film that grows is crowded and rough. Energies are electronic, with no zero-point energy unless they say so. Against 15 barriers of small molecules on Ru, Rh, Ir and NiAl, derived from measurements (three are those of functionals that match molecular beams, one of them RPBE), the mean absolute error was 0.41 eV (46% of the mean size) in rev-vdW-DF2, 0.50 (55%) in r²SCAN+rVV10, 0.35 (39%) in optB88-vdW and 0.16 (18%) in RPBE. On average rev-vdW-DF2 put the 7 from the gas 0.56 eV (77%) too low, the 5 splittings on the surface 0.29 eV (31%) too low and the 3 recombinations 0.28 eV (22%) too high. In rev-vdW-DF2, 29 differences between them of over 0.2 eV (0.87 on average) were 58% off, and 86% had the right sign. So rev-vdW-DF2 missed our pass mark (0.2 eV and 25%, with differences under 50% off and 85% right in sign). RPBE met it. Trends between faces are barely tested. No measured case had a halogen, a precursor or a large ligand, or was on Mo or a silicide. In all 26 whole reactions that were checked against tabulated enthalpies (of metal halides, carbonyls and RuO₄), all four methods put the way from the gaseous precursor to the film too far uphill, by a mean 1.6 to 1.9 eV a molecule (47% to 57% of the mean size). Their spread doesn't show this error, and how it's shared among the steps is unknown."], "members": [{"member": "D0₂₃-ZrAl₃(110)", "rev-vdW-DF2": 0.91, "r²SCAN+rVV10": 0.98, "optB88-vdW": 0.93, "RPBE": 0.97}, {"member": "ZrSi₂(021)", "rev-vdW-DF2": 0.72, "r²SCAN+rVV10": 0.78, "optB88-vdW": 0.81, "RPBE": 0.86}], "agreement": {"margin": 0.05, "all methods but RPBE": {"on_each_member's_sign": {"agree": 2, "disagree": 0}, "on_each_pair's_order": {"agree": 1, "disagree": 0}}, "all methods": {"on_each_member's_sign": {"agree": 2, "disagree": 0}, "on_each_pair's_order": {"agree": 1, "disagree": 0}}, "r²SCAN+rVV10 against rev-vdW-DF2": {"on_each_member's_sign": {"agree": 2, "disagree": 0}, "on_each_pair's_order": {"agree": 1, "disagree": 0}, "mean_difference": 0.065, "mean_absolute_difference_as_percent_of_the_mean_size": 8.0, "mean_absolute_difference_in_changes_between_members_as_percent_of_their_mean_size": 5.3}, "optB88-vdW against rev-vdW-DF2": {"on_each_member's_sign": {"agree": 2, "disagree": 0}, "on_each_pair's_order": {"agree": 1, "disagree": 0}, "mean_difference": 0.055, "mean_absolute_difference_as_percent_of_the_mean_size": 6.7, "mean_absolute_difference_in_changes_between_members_as_percent_of_their_mean_size": 36.8}, "RPBE against rev-vdW-DF2": {"on_each_member's_sign": {"agree": 2, "disagree": 0}, "on_each_pair's_order": {"agree": 1, "disagree": 0}, "mean_difference": 0.1, "mean_absolute_difference_as_percent_of_the_mean_size": 12.3, "mean_absolute_difference_in_changes_between_members_as_percent_of_their_mean_size": 42.1}}}]}